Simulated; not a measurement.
{"formula": "NaCuPtO4", "space_group": "C2/m", "property": "altermagnetism and spin splitting", "method": {"name": "r²SCAN+U (U = 3 eV on Cu)", "program": "dft", "known_error": "Its classing of a given order agreed with a second analysis for all 137 antiferromagnets in our tests, so it is as sure as the calculated order and structure."}, "notes": ["These values belong to the calculated collinear order, which may well not be the real one, and another order would have others.", "The values leave out spin–orbit coupling.", "The remaining notes are on the crystal's structure and ground state.", "r²SCAN+U can choose the wrong magnetic order, or give one to a crystal that really has none.", "With a U, an order of the d orbitals can distort a crystal far more than it really does."], "caution": "The crystal's structure or ground state is in some doubt; see the notes after the results.", "structure": {"cell": {"a": 11.022, "b": 6.206, "c": 5.787, "beta": 121.09}, "sites": [["Na", "4i", 0.4104, 0, 0.6438], ["Cu", "2a", 0, 0, 0], ["Cu", "2c", 0, 0, 0.5], ["Pt", "4e", 0.25, 0.25, 0], ["O", "4i", 0.245, 0, 0.2148], ["O", "4i", 0.2775, 0, 0.8196], ["O", "8j", 0.0397, 0.2014, 0.7713]], "relaxed_in": "r²SCAN+U (U = 3 eV on Cu)", "starting_structure": "a calculated one from the Alexandria database"}, "values": {"is_altermagnet": false, "largest_spin_moment_within_a_sphere_μB": 0.7, "best_other_order_less_best_altermagnet_meV_per_magnetic_atom": -34}, "ground_state": {"method": "r²SCAN+U", "program": "dft", "energy_above_hull_meV_per_atom": 24, "magnetic_order": "antiferromagnetic"}, "notes_on_the_results": {"notes": ["In the calculated order, spins are opposed in all of the Cu1–Cu1 pairs at 5.79 Å and in none at 6.21 Å. An element's sites are numbered as they come in the structure. The real crystal's pattern can be another.", "It isn't an altermagnet, since a translation takes one spin's atoms to the other's, which makes the two spins' bands the same at every k-point. Of the orders that were searched, the best altermagnet lies 34 meV per magnetic atom higher. That compares the best order of each sort on the structure and k-points of the search's rougher runs, and so leaves out what each gains by relaxing.", "The remaining notes are on the crystal's structure and ground state.", "The crystal's relaxation began in space group Imma with 14 atoms in the primitive cell, and didn't keep that symmetry.", "Against the structure on which the magnetic orders were first compared, the lowest one's relaxation strains the crystal by up to 1.1% and shifts atoms by up to 0.16 Å.", "The crystal comes out as a metal with its U, which suits insulators: a U favours moments, and an order of charges or orbitals that would open a gap can be missed."]}}